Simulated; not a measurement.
{"formula": "Cs2As3", "space_group": "Fmmm", "property": "orbital make-up of the electronic states", "method": {"name": "r²SCAN+rVV10, with Löwdin's projections of the states", "program": "our DFT code", "known_error": "In our tests on 61 crystals, our DFT code and VASP agreed within 0.05 eV on a centre and 1 point on a share nine times in ten, but another choice of orbitals often changes a share by 10 to 60% of itself, and typically moves a centre by 0.1 eV, or by 0.3 for an early metal's d and 0.7 for a metal's p."}, "notes": ["Our DFT code projects the states on free atoms' orbitals, made orthogonal by Löwdin's method, and our own script averages over energy, so counts and shares are approximate.", "A shell's centre is the mean energy of the middle 80% of its filled states, over all its element's atoms, and its marks are the means around their 10% and 90% points. Its count includes its share of the bonds, so a formally empty shell has one too.", "Energies are from the valence-band top, and states are counted down to −17 eV. A shell may have gaps between its marks, so its centre is a mean and needn't be a level. Weight in a distant band can pull a mark far out, and the centre too.", "The shares of the highest filled and the lowest empty state are means over any states that are degenerate with them. Those within 0.3 eV can differ, since a flatter band nearby can outweigh that state.", "The rest of the states lies in shells that aren't named, such as most elements' outer s, or in no orbital, as between the atoms. Most metals' empty p shells aren't projected on, so their neighbours' counts and shares take in part of that weight.", "The empty d shell of Cs isn't projected on, so the other atoms' shares take in part of that weight.", "These states are calculated without spin–orbit coupling, which would split Cs 5p."], "caution": "The crystal's structure or ground state is in some doubt; see the notes after the results.", "structure": {"cell": {"a": 9.569, "b": 10.469, "c": 15.51}, "sites": [["Cs", "8f", 0.25, 0.25, 0.25], ["Cs", "8h", 0, 0.2275, 0], ["As", "8i", 0, 0, 0.3455], ["As", "16n", 0.2149, 0, 0.4233]], "relaxed_in": "r²SCAN+rVV10", "starting_structure": "a calculated one from the Materials Project"}, "values": {"filled_shells": {"Cs 5p": {"electrons_per_atom": 6.0, "centre_eV": -9.52, "lower_mark_eV": -9.9, "upper_mark_eV": -9.2}, "As 4s": {"electrons_per_atom": 1.7, "centre_eV": -10.78, "lower_mark_eV": -13.6, "upper_mark_eV": -5.9}, "As 4p": {"electrons_per_atom": 3.7, "centre_eV": -2.86, "lower_mark_eV": -8.0, "upper_mark_eV": -0.7}}, "shares_within_0.3_eV_of_the_valence_band_top_percent": {"As 4p": 93, "the rest": 7}, "shares_within_0.3_eV_of_the_conduction_band_bottom_percent": {"As 4p": 75, "As 4s": 6, "the rest": 20}, "shares_of_the_highest_filled_state_percent": {"As 4p": 96, "the rest": 4}, "shares_of_the_lowest_empty_state_percent": {"As 4p": 56, "As 4s": 14, "the rest": 30}}, "ground_state": {"method": "r²SCAN+rVV10", "program": "our DFT code", "energy_above_hull_meV_per_atom": 0, "magnetic_order": "none"}, "notes_on_the_results": {"notes": ["The highest energy at which Cs 5p holds most of the states is −9.09 eV, and the next band begins 1.65 eV above that.", "The remaining notes are on the crystal's structure and ground state.", "At its size, the gap in r²SCAN+rVV10 is typically 20 to 40% too narrow, by our tests, and can be under half the real one."]}, "run_times": {"this_property": ["Our DFT code, r²SCAN+rVV10 single point with density of states (10 atoms, 5×5×5 k-mesh, 9×9×9 k-mesh for the density of states): 28 s on 16 vCPUs (AMD EPYC)."]}}